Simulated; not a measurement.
{"subject": "Diffusion of Si along the coincidence interface of Cu(111) with Ta-terminated WC-type TaN(0001)", "series": ["Solutes and the host's own atoms diffusing along the coincidence interface of Cu(111) with Ta-terminated WC-type TaN(0001), in which the moving element changes", "Diffusion of Si along interfaces of Cu (fcc), in which the liner or cap changes"], "method": "Plane-wave PAW r²SCAN, at a cutoff of 510 eV, with no spin–orbit coupling, zero-point energy, tunnelling or entropy. The periodic cell has 147 sites and one defect, 8.8 Å from its images. Its size is fixed, as are the atoms at its second interface, 14.7 Å away through the Cu and 11.0 Å on the other side. The perfect crystal's cell has 108 sites, and meshes that are about as dense. A learned potential proposed the defect's forms and the hops between them, some of several atoms at once, from 4.5 Å into the Cu, where heights are negative, to 1.0 Å beyond the interface. The guest wasn't tried on the sites of the TaN or inside that, where it may lie lower. An optimiser of ours then relaxed on r²SCAN's forces the forms that might be lowest, and the forms and saddles of the lowest routes, aiming at 0.03 eV/Å, on 6 k-points and with a Gaussian smearing of 0.25 eV. Those runs had no spin. It passed by those of the host's hops that the potential, corrected by the case's DFT results, put about 0.3 eV or more under their route's top. For some lesser hop it found only a path that stays under the route's top, and no saddle. Hops in which atoms pass from site to site in a ring round the cell were left out. Each relaxed hop was traced from end to end, in steps that move no atom by more than about 1 Å, so a short one may have no points but its ends and its top. No frequencies were calculated. Each energy is a single point on 33 k-points, with a search for lower electronic states, extrapolated from a smearing of 0.15 eV. There the program solves a few k-points and interpolates to the rest, and the search's trials take a coarser mesh. The other methods are such single points on r²SCAN's deciding structures, on 33 k-points, scaled to their own volume of Cu: PBEsol (480 eV, lengths × 0.9964) and RPBE (480 eV, lengths × 1.0269). Lengths, charges and moments are r²SCAN's. A route is a chain of hops that carries Si on without end, at least partly along the named direction, and its migration barrier is its highest point over that defect's lowest form. A guest and its vacancy or extra atom travel together, within about half the cell's width, so routes on which they part are left out. Each activation energy counts from the lowest state in its own cell, so where the interface binds the mover it can have a higher one than the crystal and still carry more. An activation energy adds the cost of forming that defect from the lowest state of Si in the same cell, with the host's atoms taken from or given to the perfect crystal.", "known_errors": "In random cases without a gap, a second search, twice as hard and on another potential, changed the easiest direction's value by 0.03 eV on average (2% of the mean value), and by over 0.1 eV in 4 of 32, and the other direction's by 0.02 eV on average (1% of the mean value), and by over 0.1 eV in 3 of 32. In tests, mostly of metals' grain boundaries, a new search in a cell of about twice the area changed the easiest direction's value by 0.15 eV on average (8% of the mean value), and by over 0.1 eV in 7 of 12, and the other direction's by 0.13 eV on average (6% of the mean value), and by over 0.1 eV in 3 of 11. One ordered boundary or interface at 0 K isn't a real one, which is more disordered and has many routes.", "lab_check": "This sort missed its lab check, of activation energies along wires' interfaces. Differences between liners or caps were off by 0.39 eV, or 128% of their measured size. Real liners and caps are often amorphous, and ours are crystals.", "clean_interface": {"method": "r²SCAN", "surface_cells_of_wire_and_partner": [4, 3], "angle_between_their_shortest_lattice_vectors_deg": 30.0, "wire_strain_percent": 0, "partner_principal_strains_percent": [-0.6, -0.6], "wire_thickness_A": 14.7, "partner_thickness_A": 11.0, "wire_atoms_in_a_full_layer": 12, "wire_atoms_added_at_the_interface": 0, "wires_outer_layers": [{"atoms": 12, "spacing_from_the_partners_first_layer_A": 2.31}], "pairs_across_the_interface": {"Cu-N": {"shortest_A": 3.84}, "Cu-Ta": {"shortest_A": 2.54, "within_3.62_A": {"pairs_per_nm2": 54.2, "mean_A": 2.9}}}, "work_of_separation_J_m2": 3.86, "work_of_parting_one_layer_within_the_wire_J_m2": 3.1, "found_by": "learned potentials' searches over translations and the number of the wire's atoms, with the lowest forms relaxed in r²SCAN. The orientation and termination were chosen, and the interface was kept sharp."}, "doubts": ["Some of these results are doubtful; see the notes after them."], "in_the_perfect_crystal": [{"defect": "Si on a site", "searched": {"PET-MAD": {"starts": 5, "forms": 1}, "r²SCAN": {"forms": 1}}, "forms": [{"form": "A", "Si": {"neighbours_A": {"Cu": [2.52, 2.52, 2.52, 2.52, 2.52, 2.52, 2.52, 2.52, 2.52, 2.52, 2.52, 2.52]}, "next_atom_beyond_those_A": 3.6, "Voronoi_volume_A3": 11.3, "from_the_nearest_Cu_site_A": 0.0, "Bader_charge_e": 0.1}, "over_the_lowest_form_eV": {"r²SCAN": 0.0}}], "lowest_form_over_the_lowest_state_of_Si_here_eV": {"r²SCAN": 0.0, "PBEsol": 0.0, "RPBE": 0.0}}, {"defect": "Si in place of Cu, with one Cu vacancy", "searched": {"PET-MAD": {"starts": 20, "forms": 6, "paths": 10}, "r²SCAN": {"forms": 3, "paths": 2}}, "forms": [{"form": "A", "Si": {"neighbours_A": {"Cu": [2.48, 2.48, 2.48, 2.48, 2.51, 2.52, 2.52, 2.52, 2.52, 2.52, 2.53]}, "next_atom_beyond_those_A": 3.58, "Voronoi_volume_A3": 11.9, "from_the_nearest_Cu_site_A": 0.01, "Bader_charge_e": 0.1}, "emptiest_Cu_site_before_it_was_emptied": {"neighbours_A": {"Cu": [2.53, 2.53, 2.53, 2.53, 2.53, 2.53, 2.53, 2.53, 2.53, 2.53, 2.53, 2.53]}, "next_atom_beyond_those_A": 3.58, "Voronoi_volume_A3": 11.4}, "nearest_atom_to_that_site_now_A": 2.47, "Si_to_that_A": 2.52, "over_the_lowest_form_eV": {"r²SCAN": 0.0}}, {"form": "B", "Si": {"neighbours_A": {"Cu": [2.5, 2.5, 2.5, 2.5, 2.51, 2.51, 2.52, 2.52, 2.53, 2.53, 2.53, 2.53]}, "next_atom_beyond_those_A": 3.6, "Voronoi_volume_A3": 11.3, "from_the_nearest_Cu_site_A": 0.03, "Bader_charge_e": 0.09}, "emptiest_Cu_site_before_it_was_emptied": {"neighbours_A": {"Cu": [2.53, 2.53, 2.53, 2.53, 2.53, 2.53, 2.53, 2.53, 2.53, 2.53, 2.53, 2.53]}, "next_atom_beyond_those_A": 3.58, "Voronoi_volume_A3": 11.4}, "nearest_atom_to_that_site_now_A": 2.49, "Si_to_that_A": 3.54, "over_the_lowest_form_eV": {"r²SCAN": 0.04}}], "lowest_form_over_the_lowest_state_of_Si_here_eV": {"r²SCAN": 1.04, "PBEsol": 1.14, "RPBE": 0.91}, "main_hops": [{"hop": 1, "between_forms": ["A", "A"], "atoms_that_move_A": [["Cu", 2.42]], "Cu_at_the_top": {"neighbours_A": {"Si": [2.29], "Cu": [2.33, 2.35, 2.36, 2.67, 2.67, 2.76, 2.76]}, "next_atom_beyond_those_A": 3.26, "Voronoi_volume_A3": 14.3, "Bader_charge_e": 0.02}, "top_over_its_two_ends_eV": {"r²SCAN": [0.68, 0.68]}, "top_over_the_lowest_form_eV": {"r²SCAN": 0.68}}, {"hop": 2, "between_forms": ["A", "A"], "atoms_that_move_A": [["Si", 2.52]], "Si_at_the_top": {"neighbours_A": {"Cu": [2.28, 2.29, 2.29, 2.29, 2.72, 2.72, 2.72, 2.72]}, "next_atom_beyond_those_A": 3.33, "Voronoi_volume_A3": 14.1, "Bader_charge_e": 0.31}, "top_over_its_two_ends_eV": {"r²SCAN": [0.77, 0.77]}, "top_over_the_lowest_form_eV": {"r²SCAN": 0.77}}], "lowest_route_in_any_direction": {"hops_in_a_repeat": 4, "repeat_A": 2.53, "highest_hop": 2, "migration_barrier_eV": {"r²SCAN": 0.77, "PBEsol": 0.73, "RPBE": 0.65}}}, {"defect": "Si as an interstitial, or on a site beside an interstitial Cu atom", "not_calculated": "The learned potential put this defect's forms, and any routes that it found, over 1 eV above another's."}], "at_the_interface": [{"defect": "Si on a site", "searched": {"PET-MAD": {"starts": 20, "forms": 4}, "r²SCAN": {"forms": 2}}, "forms": [{"form": "A", "Si": {"height_A": -1.09, "neighbours_A": {"Cu": [2.32, 2.32, 2.32, 2.57, 2.57, 2.58, 2.71, 2.71, 2.72], "Ta": [2.79, 2.79, 2.79]}, "next_atom_beyond_those_A": 3.64, "Voronoi_volume_A3": 12.1, "from_the_nearest_Cu_site_A": 0.03, "Bader_charge_e": -0.18}, "over_the_lowest_form_eV": {"r²SCAN": 0.0}}], "lowest_form_over_the_lowest_state_of_Si_here_eV": {"r²SCAN": 0.0, "PBEsol": 0.0, "RPBE": 0.0}}, {"defect": "Si in place of Cu, with one Cu vacancy", "searched": {"PET-MAD": {"starts": 96, "forms": 63, "paths": 165}, "r²SCAN": {"forms": 12, "paths": 11, "further_tops_looked_at": 9}}, "forms": [{"form": "A", "Si": {"height_A": -1.1, "neighbours_A": {"Cu": [2.32, 2.32, 2.32, 2.45, 2.45, 2.45], "Ta": [2.76, 2.76, 2.76]}, "next_atom_beyond_those_A": 3.55, "Voronoi_volume_A3": 12.6, "from_the_nearest_Cu_site_A": 0.02, "Bader_charge_e": -0.23}, "emptiest_Cu_site_before_it_was_emptied": {"height_A": -1.12, "neighbours_A": {"Cu": [2.36, 2.36, 2.36, 2.57, 2.57, 2.57, 2.7, 2.7, 2.7], "Ta": [2.82, 2.82, 2.82]}, "next_atom_beyond_those_A": 3.6, "Voronoi_volume_A3": 12.3}, "nearest_atom_to_that_site_now_A": 1.53, "Si_to_that_A": 5.05, "host_atoms_well_off_their_sites": 3, "over_the_lowest_form_eV": {"r²SCAN": 0.0}}, {"form": "B", "Si": {"height_A": -1.1, "neighbours_A": {"Cu": [2.29, 2.29, 2.29, 2.56, 2.56, 2.57, 2.77, 2.77, 2.77], "Ta": [2.8, 2.8, 2.8]}, "next_atom_beyond_those_A": 3.65, "Voronoi_volume_A3": 12.1, "from_the_nearest_Cu_site_A": 0.03, "Bader_charge_e": -0.1}, "emptiest_Cu_site_before_it_was_emptied": {"height_A": -1.12, "neighbours_A": {"Cu": [2.36, 2.36, 2.36, 2.57, 2.57, 2.57, 2.7, 2.7, 2.7], "Ta": [2.82, 2.82, 2.82]}, "next_atom_beyond_those_A": 3.6, "Voronoi_volume_A3": 12.3}, "nearest_atom_to_that_site_now_A": 1.54, "Si_to_that_A": 5.05, "host_atoms_well_off_their_sites": 3, "over_the_lowest_form_eV": {"r²SCAN": 0.01}}, {"form": "C", "Si": {"height_A": -1.04, "neighbours_A": {"Cu": [2.3, 2.41, 2.49, 2.5, 2.53, 2.54, 2.68, 2.72], "Ta": [2.58, 2.81]}, "next_atom_beyond_those_A": 3.1, "Voronoi_volume_A3": 12.8, "from_the_nearest_Cu_site_A": 0.36, "Bader_charge_e": -0.21}, "emptiest_Cu_site_before_it_was_emptied": {"height_A": -1.16, "neighbours_A": {"Cu": [2.36, 2.48, 2.54, 2.54, 2.54, 2.55, 2.55, 2.61, 2.7], "Ta": [2.54]}, "next_atom_beyond_those_A": 3.12, "Voronoi_volume_A3": 12.6}, "nearest_atom_to_that_site_now_A": 1.53, "Si_to_that_A": 2.44, "host_atoms_well_off_their_sites": 1, "over_the_lowest_form_eV": {"r²SCAN": 0.3}}, {"form": "D", "Si": {"height_A": -1.07, "neighbours_A": {"Cu": [2.39, 2.41, 2.49, 2.53, 2.56, 2.61, 2.63, 2.78, 2.87], "Ta": [2.62, 2.82, 2.98]}, "next_atom_beyond_those_A": 3.37, "Voronoi_volume_A3": 12.8, "from_the_nearest_Cu_site_A": 0.38, "Bader_charge_e": -0.25}, "emptiest_Cu_site_before_it_was_emptied": {"height_A": -1.16, "neighbours_A": {"Cu": [2.36, 2.48, 2.54, 2.54, 2.54, 2.55, 2.55, 2.61, 2.7], "Ta": [2.54]}, "next_atom_beyond_those_A": 3.12, "Voronoi_volume_A3": 12.6}, "nearest_atom_to_that_site_now_A": 1.7, "Si_to_that_A": 3.71, "over_the_lowest_form_eV": {"r²SCAN": 0.61}}, {"form": "E", "Si": {"height_A": -0.99, "neighbours_A": {"Cu": [2.31, 2.32, 2.5, 2.52, 2.55, 2.59, 2.89, 2.95], "Ta": [2.62, 2.73, 2.91]}, "next_atom_beyond_those_A": 3.47, "Voronoi_volume_A3": 13.1, "from_the_nearest_Cu_site_A": 1.07, "Bader_charge_e": -0.24}, "emptiest_Cu_site_before_it_was_emptied": {"height_A": -1.12, "neighbours_A": {"Cu": [2.36, 2.36, 2.36, 2.57, 2.57, 2.57, 2.7, 2.7, 2.7], "Ta": [2.82, 2.82, 2.82]}, "next_atom_beyond_those_A": 3.6, "Voronoi_volume_A3": 12.3}, "nearest_atom_to_that_site_now_A": 1.32, "Si_to_that_A": 1.32, "host_atoms_well_off_their_sites": 1, "over_the_lowest_form_eV": {"r²SCAN": 0.62}}], "main_hops": [{"hop": 1, "between_forms": ["B", "E"], "atoms_that_move_A": [["Cu", 1.63], ["Cu", 1.5], ["Si", 1.32], ["Cu", 1.11], ["Cu", 1.03]], "Si_at_the_top": {"height_A": -1.02, "neighbours_A": {"Cu": [2.34, 2.35, 2.48, 2.49, 2.56, 2.56, 2.66], "Ta": [2.61, 2.7]}, "next_atom_beyond_those_A": 2.99, "Voronoi_volume_A3": 13.0, "Bader_charge_e": -0.22}, "top_over_its_two_ends_eV": {"r²SCAN": [0.61, 0.0]}, "top_over_the_lowest_form_eV": {"r²SCAN": 0.62}}, {"hop": 2, "between_forms": ["D", "one that isn't listed"], "atoms_that_move_A": [["Cu", 0.95], ["Cu", 0.92]], "Cu_at_the_top": {"height_A": -1.08, "neighbours_A": {"Cu": [2.31, 2.41, 2.47, 2.55, 2.58, 2.61, 2.62], "Si": [2.49], "Ta": [2.56, 2.97, 3.01]}, "next_atom_beyond_those_A": 3.47, "Voronoi_volume_A3": 12.6, "Bader_charge_e": -0.24}, "top_over_the_lowest_form_eV": {"r²SCAN": 0.65}}, {"hop": 3, "between_forms": ["one that isn't listed", "one that isn't listed"], "atoms_that_move_A": [["Si", 0.94], ["Cu", 0.83], ["Cu", 0.81]], "Si_at_the_top": {"height_A": -1.17, "neighbours_A": {"Cu": [2.3, 2.38, 2.45, 2.48, 2.54, 2.59, 2.72], "Ta": [2.57]}, "next_atom_beyond_those_A": 2.97, "Voronoi_volume_A3": 13.2, "Bader_charge_e": -0.15}, "top_over_the_lowest_form_eV": {"r²SCAN": 0.66}}, {"hop": 4, "between_forms": ["one that isn't listed", "C"], "atoms_that_move_A": [["Cu", 2.52], ["Cu", 2.35]], "Cu_at_the_top": {"height_A": -1.14, "neighbours_A": {"Cu": [2.34, 2.41, 2.41, 2.41, 2.57, 2.61, 2.87], "Ta": [2.5, 2.96]}, "next_atom_beyond_those_A": 3.18, "Voronoi_volume_A3": 13.1, "Bader_charge_e": -0.19}, "top_over_the_lowest_form_eV": {"r²SCAN": 0.71}}, {"hop": 5, "between_forms": ["D", "C"], "atoms_that_move_A": [["Cu", 2.66], ["Cu", 0.96]], "Cu_at_the_top": {"height_A": -1.12, "neighbours_A": {"Cu": [2.37, 2.45, 2.45, 2.53, 2.6, 2.76, 2.84], "Ta": [2.57, 2.86]}, "next_atom_beyond_those_A": 3.12, "Voronoi_volume_A3": 14.2, "Bader_charge_e": -0.21}, "top_over_its_two_ends_eV": {"r²SCAN": [0.13, 0.44]}, "top_over_the_lowest_form_eV": {"r²SCAN": 0.74}}], "lowest_route_along_[-101]": {"hops_in_a_repeat": 15, "repeat_A": {"[-101]": 5.06, "[1-21]": 0.0}, "highest_hop": 5, "migration_barrier_eV": {"r²SCAN": 0.74, "PBEsol": 0.73, "RPBE": 0.65}}, "lowest_route_along_[1-21]": {"hops_in_a_repeat": 15, "repeat_A": {"[-101]": 2.53, "[1-21]": 4.38}, "highest_hop": 5, "migration_barrier_eV": {"r²SCAN": 0.74, "PBEsol": 0.73, "RPBE": 0.65}}}, {"defect": "Si as an interstitial, or on a site beside an interstitial Cu atom", "no_result": "No form of it was relaxed at the interface in an otherwise unchanged host."}], "result": {"in the perfect crystal": {"carried_in_r²SCAN_by": "Si in place of Cu, with one Cu vacancy", "activation_energy_eV": {"r²SCAN": 1.81, "PBEsol": 1.87, "RPBE": 1.56}}, "along [-101]": {"carried_in_r²SCAN_by": "Si in place of Cu, with one Cu vacancy", "activation_energy_eV": {"r²SCAN": 1.18, "PBEsol": 1.26, "RPBE": 1.01}}, "along [1-21]": {"carried_in_r²SCAN_by": "Si in place of Cu, with one Cu vacancy", "activation_energy_eV": {"r²SCAN": 1.18, "PBEsol": 1.26, "RPBE": 1.01}}, "segregation_energy_eV_negative_if_bound": {"r²SCAN": -0.58, "PBEsol": -0.5, "RPBE": -0.54}, "easiest_top_over_the_lowest_state_in_the_perfect_crystal_eV": {"r²SCAN": 0.6, "PBEsol": 0.76, "RPBE": 0.47}, "easiest_direction_less_the_perfect_crystal_eV": {"r²SCAN": -0.63, "PBEsol": -0.61, "RPBE": -0.55}, "agreement": "The methods agree on the sign. In r²SCAN, PBEsol and RPBE the activation energy is lower along the interface. They span 0.08 eV, or 13% of the largest.", "with_the_segregation_energy_counted": {"about": "That difference plus the segregation energy is the change in the activation energy of the flux of Si, while it's dilute and in equilibrium with the perfect crystal. A strongly bound one soon fills its sites, and then gains less.", "easiest_direction_less_the_perfect_crystal_eV": {"r²SCAN": -1.21, "PBEsol": -1.11, "RPBE": -1.09}, "agreement": "The methods agree on the sign. In r²SCAN, PBEsol and RPBE that flux has a lower activation energy along the interface. They span 0.12 eV, or 10% of the largest."}, "log10_rates": {"about": "The common logarithm of (kT/h) exp(−E/kT), per second, with that activation energy as E. The prefactor is assumed, and entropies and correlation are left out, so it may be off by a few powers of ten.", "at_100_C": {"easiest direction": {"r²SCAN": -3.0, "PBEsol": -4.1, "RPBE": -0.8, "spread": 3.3}, "perfect crystal": {"r²SCAN": -11.6, "PBEsol": -12.4, "RPBE": -8.2, "spread": 4.2}}, "at_400_C": {"easiest direction": {"r²SCAN": 4.3, "PBEsol": 3.7, "RPBE": 5.6, "spread": 1.9}, "perfect crystal": {"r²SCAN": -0.4, "PBEsol": -0.9, "RPBE": 1.5, "spread": 2.4}}}}, "structures": {"of": "Si in place of Cu, with one Cu vacancy, at the interface, relaxed in r²SCAN", "cell_A": [[7.5849, 4.3791, 0.0], [-7.5849, 4.3791, 0.0], [0.0, 0.0, 25.7241]], "interface_at_z_A": 12.86, "symbols": "N N N Ta Ta Ta N N N Ta Ta Ta N N N Ta Ta Ta Cu Cu Cu Cu Cu Cu Cu Cu Cu Cu Cu Cu Ta Ta Ta N N N Ta Ta Ta N N N Ta Ta Ta Ta Ta Ta N N N Ta Ta Ta N N N Ta Ta Ta Ta Ta Ta N N N Ta Ta Ta N N N Ta Ta Ta Cu Cu Cu Cu Cu Cu Cu Cu Cu Cu Cu Cu Cu Cu Cu Cu Cu Cu Cu Cu Cu Cu Cu Cu Cu Cu Cu Cu Cu Cu Cu Cu Cu Cu Cu Cu Cu Cu Cu Cu Cu Cu Cu Cu Cu Cu Cu Cu Cu Cu Cu Cu Cu Cu Cu Cu Cu Cu Cu Cu Cu Cu Cu Cu Cu Cu Cu Cu Cu Cu Si", "lowest_form_A": [[2.48, 4.38, 21.23], [2.49, 1.46, 21.23], [-0.05, 2.93, 21.23], [1.62, 0.02, 22.7], [4.19, 1.46, 22.7], [1.63, 2.9, 22.7], [-0.05, 8.76, 21.23], [-0.04, 5.84, 21.23], [-2.58, 7.31, 21.23], [-0.9, 4.4, 22.7], [1.66, 5.84, 22.7], [-0.9, 7.28, 22.7], [5.01, 8.76, 21.23], [5.01, 5.84, 21.23], [2.48, 7.31, 21.23], [4.15, 4.4, 22.7], [6.72, 5.84, 22.7], [4.15, 7.28, 22.7], [0.8, 1.46, 24.98], [-0.38, 3.5, 25.01], [2.15, 3.8, 25.01], [3.15, 1.46, 25.01], [-1.73, 5.84, 24.98], [-2.91, 7.88, 25.01], [-0.38, 8.18, 25.01], [0.62, 5.84, 25.01], [3.32, 5.84, 24.98], [2.14, 7.88, 25.01], [4.68, 8.18, 25.01], [5.68, 5.84, 25.01], [1.62, -0.02, 13.94], [4.2, 1.45, 14.03], [1.67, 2.92, 13.94], [2.48, 4.38, 15.48], [2.48, 1.45, 15.44], [-0.04, 2.93, 15.44], [1.64, 0.0, 16.88], [4.16, 1.46, 16.91], [1.64, 2.92, 16.88], [5.01, 0.0, 18.36], [2.48, 1.46, 18.34], [-0.04, 2.92, 18.34], [1.64, 0.0, 19.8], [4.16, 1.46, 19.8], [1.64, 2.92, 19.8], [-0.9, 4.42, 14.03], [1.64, 5.84, 14.04], [-0.92, 7.28, 14.03], [-0.06, 8.77, 15.44], [-0.05, 5.84, 15.5], [-2.58, 7.3, 15.5], [-0.89, 4.38, 16.91], [1.64, 5.84, 16.91], [-0.89, 7.3, 16.91], [2.48, 4.38, 18.35], [-0.05, 5.84, 18.36], [-2.58, 7.3, 18.36], [-0.89, 4.38, 19.8], [1.64, 5.84, 19.8], [-0.89, 7.3, 19.8], [4.16, 4.39, 14.04], [6.68, 5.87, 13.94], [4.16, 7.3, 14.04], [5.01, 8.76, 15.5], [5.01, 5.84, 15.48], [2.48, 7.3, 15.48], [4.17, 4.38, 16.91], [6.7, 5.84, 16.88], [4.17, 7.3, 16.91], [7.54, 4.38, 18.34], [5.01, 5.84, 18.35], [2.48, 7.3, 18.35], [4.17, 4.38, 19.8], [6.7, 5.84, 19.8], [4.17, 7.3, 19.8], [2.04, 0.7, 1.38], [0.83, 2.92, 1.38], [3.32, 2.92, 1.37], [4.58, 0.77, 1.38], [3.33, 0.0, 3.45], [2.06, 2.18, 3.46], [-0.46, 2.2, 3.46], [0.79, 0.01, 3.46], [0.8, 1.46, 5.57], [-0.46, 3.65, 5.54], [2.05, 3.65, 5.53], [3.32, 1.46, 5.54], [2.07, 0.74, 7.67], [0.79, 2.92, 7.67], [3.3, 2.92, 7.61], [4.6, 0.71, 7.57], [3.37, -0.06, 9.66], [2.04, 2.26, 9.81], [-0.51, 2.15, 9.81], [0.86, -0.01, 9.81], [3.07, 1.03, 11.77], [0.03, 3.65, 11.77], [-0.49, 5.08, 1.38], [-1.7, 7.3, 1.38], [0.8, 7.31, 1.37], [2.04, 5.15, 1.38], [0.79, 4.39, 3.45], [-0.46, 6.57, 3.45], [-3.0, 6.58, 3.45], [-1.74, 4.38, 3.45], [-1.73, 5.84, 5.5], [-3.01, 8.03, 5.52], [-0.47, 8.04, 5.54], [0.8, 5.86, 5.52], [-0.46, 5.14, 7.57], [-1.76, 7.3, 7.57], [0.8, 7.33, 7.61], [2.06, 5.11, 7.57], [0.83, 4.46, 9.66], [-0.52, 6.65, 9.62], [-3.04, 6.49, 9.62], [-1.64, 4.39, 9.62], [-0.71, 8.46, 11.77], [0.54, 6.26, 11.76], [-1.73, 5.84, 11.72], [-3.23, 7.59, 11.77], [4.56, 5.08, 1.38], [3.36, 7.3, 1.38], [5.85, 7.3, 1.37], [7.1, 5.15, 1.38], [5.85, 4.38, 3.45], [4.6, 6.56, 3.45], [2.06, 6.58, 3.45], [3.31, 4.38, 3.45], [3.32, 5.84, 5.51], [2.06, 8.04, 5.53], [4.6, 8.02, 5.52], [5.86, 5.84, 5.53], [4.59, 5.12, 7.57], [3.32, 7.3, 7.57], [5.87, 7.29, 7.61], [7.12, 5.11, 7.67], [5.77, 4.38, 9.66], [4.57, 6.6, 9.64], [2.05, 6.54, 9.64], [3.36, 4.39, 9.64], [5.08, 8.05, 11.77], [4.84, 5.64, 11.84], [2.39, 4.64, 11.84], [2.75, 7.25, 11.84], [0.79, 1.46, 11.76]], "top_of_the_easiest_route_A": [[2.48, 4.38, 21.23], [2.49, 1.46, 21.23], [-0.05, 2.93, 21.23], [1.62, 0.02, 22.7], [4.19, 1.46, 22.7], [1.63, 2.9, 22.7], [-0.05, 8.76, 21.23], [-0.04, 5.84, 21.23], [-2.58, 7.31, 21.23], [-0.9, 4.4, 22.7], [1.66, 5.84, 22.7], [-0.9, 7.28, 22.7], [5.01, 8.76, 21.23], [5.01, 5.84, 21.23], [2.48, 7.31, 21.23], [4.15, 4.4, 22.7], [6.72, 5.84, 22.7], [4.15, 7.28, 22.7], [0.8, 1.46, 24.98], [-0.38, 3.5, 25.01], [2.15, 3.8, 25.01], [3.15, 1.46, 25.01], [-1.73, 5.84, 24.98], [-2.91, 7.88, 25.01], [-0.38, 8.18, 25.01], [0.62, 5.84, 25.01], [3.32, 5.84, 24.98], [2.14, 7.88, 25.01], [4.68, 8.18, 25.01], [5.68, 5.84, 25.01], [1.61, 0.03, 13.99], [4.18, 1.45, 14.03], [1.6, 2.91, 13.95], [2.46, 4.38, 15.48], [2.47, 1.47, 15.47], [-0.08, 2.91, 15.44], [1.62, 0.01, 16.9], [4.15, 1.46, 16.91], [1.62, 2.92, 16.89], [5.0, 0.0, 18.36], [2.47, 1.46, 18.35], [-0.06, 2.92, 18.35], [1.63, 0.0, 19.8], [4.16, 1.46, 19.8], [1.63, 2.92, 19.8], [-0.92, 4.4, 14.02], [1.66, 5.86, 14.01], [-0.92, 7.28, 14.02], [-0.07, 8.76, 15.45], [-0.05, 5.84, 15.48], [-2.59, 7.3, 15.5], [-0.9, 4.38, 16.9], [1.63, 5.84, 16.91], [-0.9, 7.3, 16.9], [2.47, 4.38, 18.35], [-0.05, 5.84, 18.35], [-2.58, 7.3, 18.36], [-0.89, 4.38, 19.8], [1.63, 5.84, 19.8], [-0.89, 7.3, 19.8], [4.13, 4.38, 14.06], [6.65, 5.83, 13.92], [4.14, 7.3, 14.06], [5.0, 8.76, 15.5], [5.0, 5.84, 15.48], [2.46, 7.32, 15.49], [4.15, 4.38, 16.92], [6.68, 5.84, 16.89], [4.16, 7.3, 16.92], [7.53, 4.38, 18.35], [5.01, 5.84, 18.36], [2.47, 7.3, 18.36], [4.16, 4.38, 19.8], [6.69, 5.84, 19.8], [4.16, 7.3, 19.81], [2.07, 0.7, 1.38], [0.87, 2.91, 1.37], [3.36, 2.92, 1.37], [4.61, 0.76, 1.38], [3.39, -0.0, 3.44], [2.13, 2.18, 3.44], [-0.4, 2.19, 3.44], [0.86, -0.01, 3.45], [0.9, 1.45, 5.5], [-0.37, 3.65, 5.51], [2.16, 3.65, 5.5], [3.43, 1.46, 5.52], [2.2, 0.72, 7.57], [0.92, 2.92, 7.54], [3.46, 2.92, 7.59], [4.72, 0.72, 7.61], [3.44, 0.01, 9.72], [2.18, 2.2, 9.58], [-0.32, 2.14, 9.58], [0.99, -0.03, 9.64], [3.22, 1.75, 11.71], [0.89, 1.4, 11.7], [-0.57, 3.26, 11.74], [-0.46, 5.08, 1.38], [-1.66, 7.29, 1.37], [0.83, 7.3, 1.37], [2.08, 5.14, 1.38], [0.86, 4.38, 3.44], [-0.4, 6.55, 3.45], [-2.92, 6.58, 3.45], [-1.68, 4.38, 3.46], [-1.64, 5.83, 5.53], [-2.89, 8.03, 5.52], [-0.37, 8.01, 5.52], [0.9, 5.82, 5.52], [-0.33, 5.1, 7.6], [-1.61, 7.3, 7.6], [0.93, 7.28, 7.59], [2.2, 5.09, 7.6], [0.96, 4.31, 9.69], [-0.33, 6.58, 9.66], [-2.86, 6.54, 9.67], [-1.54, 4.39, 9.69], [-0.1, 8.02, 11.73], [0.62, 5.57, 11.73], [-1.67, 5.88, 11.76], [-2.6, 7.98, 11.78], [4.6, 5.08, 1.38], [3.4, 7.29, 1.37], [5.89, 7.3, 1.37], [7.14, 5.14, 1.38], [5.92, 4.38, 3.45], [4.66, 6.56, 3.45], [2.13, 6.57, 3.45], [3.39, 4.38, 3.45], [3.43, 5.83, 5.53], [2.16, 8.02, 5.52], [4.68, 8.02, 5.53], [5.95, 5.83, 5.52], [4.73, 5.12, 7.62], [3.44, 7.29, 7.61], [5.98, 7.31, 7.57], [7.25, 5.08, 7.56], [6.05, 4.4, 9.7], [4.77, 6.66, 9.65], [2.21, 6.49, 9.69], [3.55, 4.38, 9.71], [4.66, 8.33, 11.79], [4.27, 5.88, 11.86], [2.36, 7.58, 11.83], [2.53, 4.17, 11.82]]}, "notes_on_the_results": {"doubts": ["For Si in place of Cu, with one Cu vacancy, at the interface: in this narrow cell it can travel through its periodic image, by a closed row of displaced atoms or by leaving a part of itself behind, which is no lone defect's route. Such forms, and the hops whose proposed paths do so, were set aside. "]}, "run_times": ["search for forms and paths on the learned potential PET-MAD, 32 runs (107 to 148 atoms): 2 to 3,763 s each on 8 vCPUs (AMD EPYC, Intel Xeon).", "search for forms and paths on the learned potential PET-MAD, 5 runs (146 to 148 atoms): 48 to 2,199 s each on 16 vCPUs (AMD EPYC, Intel Xeon).", "force constants on the learned potential PET-MAD, from which DFT's optimiser starts, 43 runs (146 to 148 atoms): 41 to 125 s each on 8 vCPUs (AMD EPYC, Intel Xeon).", "r²SCAN relaxations of forms, paths and saddles in the DFT code, in which at least one calculation stopped for want of memory, 2 runs: 557 to 588 s each on 8 vCPUs (AMD EPYC 9755).", "r²SCAN relaxations of forms, paths and saddles in the DFT code, 15 runs (146 to 148 atoms): 219 to 3,902 s each on 16 vCPUs (AMD EPYC, AMD EPYC 9755, Intel Xeon 6975P-C, Intel Xeon Platinum 8259CL, Intel Xeon Platinum 8488C).", "r²SCAN single point, with a search for lower electronic states, in the DFT code (147 atoms): 1,932 s on 16 vCPUs (AMD EPYC 9755).", "PBEsol stresses of the perfect crystal, for its lattice, in the DFT code (1 atoms): 4 s on 16 vCPUs (AMD EPYC).", "PBEsol single point, with a search for lower electronic states, in the DFT code (147 atoms): 913 s on 16 vCPUs (Intel Xeon 6975P-C).", "RPBE stresses of the perfect crystal, for its lattice, in the DFT code (1 atoms): 5 s on 16 vCPUs (AMD EPYC).", "RPBE single point, with a search for lower electronic states, in the DFT code (147 atoms): 1,146 s on 16 vCPUs (AMD EPYC 9755).", "r²SCAN relaxations of forms, paths and saddles in the DFT code, 12 runs (107 to 146 atoms): 270 to 2,546 s each on 8 vCPUs (AMD EPYC 9755, Intel Xeon 6975P-C).", "r²SCAN relaxations of forms, paths and saddles in the DFT code, 46 runs (146 to 148 atoms): 13 to 94 s each on one H100.", "r²SCAN single point, with a search for lower electronic states, in the DFT code, 16 runs (107 to 146 atoms): 37 to 82 s each on one H100.", "PBEsol single point, with a search for lower electronic states, in the DFT code, 9 runs (107 to 146 atoms): 22 to 37 s each on one H100.", "RPBE single point, with a search for lower electronic states, in the DFT code, 9 runs (107 to 146 atoms): 24 to 61 s each on one H100.", "r²SCAN single point, with a search for lower electronic states, in the DFT code (147 atoms): 59 s on one H200.", "PBEsol single point, with a search for lower electronic states, in the DFT code (147 atoms): 34 s on one H200.", "RPBE single point, with a search for lower electronic states, in the DFT code (147 atoms): 35 s on one H200."]}